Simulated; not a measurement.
{"material": "amorphous SiO₂/largely crystalline HfO₂ with an oxide layer of 50% Dy and 50% Ra, at 3.6×10¹⁴ cations/cm²", "family": "thinner and thicker dipole layers between amorphous silica and largely crystalline hafnia", "design": {"dopant": "Ra", "codopant": "Dy", "share": 50, "cations": 4}, "added_cations_1e14_per_cm2": {"Dy": 1.81, "Ra": 1.81}, "method": "Learned potentials made this structure. NEP89 quenched the two films, and PET-MAD relaxed them, and then, with every mass set to 25 u, melted the middle of the stack at 5000 K, held it at 3200 K for 4.5 ps, cooled it to 1400 K in 9 ps and then to 100 K, and relaxed it. r²SCAN in our DFT code at 500 eV (PAW, Γ point, dipole correction) then relaxed it for up to 12 steps, towards 0.12 eV/Å. Atoms tagged 0 stayed where the potentials put them, and those tagged 2 moved as one body. The undoped stacks' and crystalline oxides' values were calculated beforehand in our DFT code, with the same PAW files. A threshold shift is the vacuum step of a blank, which is the same stack with a layer of HfO₂, less this stack's. The learned potential is poor for open 4f shells, so it melted Y in place of Dy, and only the DFT relaxation tells the two apart. There Dy is trivalent, with its 4f electrons held in the core, so their levels are left out of the gap. The blank's layer has as many cations as this one. What HSE06 adds to the blank is taken from a blank with eight. No cell was tested for whether bonds still join the silica to the hafnia.", "check_against_measurements": "At this dose the method failed its check. With La, Al and Y, mean shifts from the blank were 0.165 V off, where predicting no shift gives 0.166, though the three came out in the measured order. From the stack with no layer, which wasn't the check's zero, they were 0.05 V off. The measured values were interpolated or scaled from other doses, and the other elements and quantities are unchecked at this one. Measured with Dy alone, in other stacks: about −0.25 V from a 1 nm cap, of which an unknown share reached the interface (Van Elshocht et al., Journal of Vacuum Science and Technology B 27, 209, 2009). No measured shift was compared for Ra.", "limits": "There is no silicon channel, gate metal or fixed charge, and the layer was put at the interface by hand. The potentials have no explicit long-range electrostatics. PET-MAD's energies favour large dipoles more than r²SCAN's do, so it probably exaggerates differences between layers. The slab's free faces can set its gap. The melt's height is fixed by an assumed volume for each oxide, which the added thickness mostly repeats.", "note": "This is one small glass. Its step scatters from glass to glass by 0.6 to 1.2 V, depending on the layer, so only the mean of many is a prediction. A state's shares are as our DFT code divides it among the atoms, and another division would give other shares.", "caution": "Some of these results are doubtful; see the notes after them.", "zero_of_the_shifts": "The blank only adds HfO₂ to HfO₂, which should shift nothing, yet its vacuum step lies 0.21 ± 0.05 V from that of the stack with no layer, for an unknown cause. So the zero of these shifts is unsure by about that much, and those from the blank were mostly more negative than the measured ones.", "threshold_shift_of_all_cells_V": {"mean": -0.518, "standard_error": 0.079, "cells": 128, "mean_from_the_stack_with_no_layer": -0.305}, "r2SCAN": {"vacuum_step_hafnia_less_silica_eV": -1.942, "slab_gap_eV": 3.401, "highest_filled_state_shares": {"O": 0.96, "Si": 0.03, "Hf": 0.01, "Ra": 0.0, "Dy": 0.0}, "lowest_empty_state_shares": {"O": 0.36, "Si": 0.0, "Hf": 0.55, "Ra": 0.09, "Dy": 0.0}, "threshold_shift_V": 0.882, "largest_force_left_eV_per_angstrom": 0.116, "dopants": {"Dy": {"effective_coordination_number": 5.47, "oxygen_bond_angstrom": 2.252, "share_of_its_oxygens_on_Si": 0.4, "share_of_its_oxygens_on_Hf": 0.8}, "Ra": {"effective_coordination_number": 6.83, "oxygen_bond_angstrom": 2.766, "share_of_its_oxygens_on_Si": 0.46, "share_of_its_oxygens_on_Hf": 0.77}}, "Si_O_Si_bridges": 43, "oxygens_on_one_Si": 10, "O_O_bonds": 0}, "structure_from_the_learned_potentials": {"cell_angstrom": [10.5, 10.5, 28.0], "elements": "O O Si O O O O Si Si O O Si O O O Si O O Si Si Si O O Si O O O Si O O Si Si O O O O O Si Si O O O Si Si O O Si O O Si O O O O O O O O O Si O Si Si O O O O Si Si O O Si Hf O O O Hf Hf O O O Hf O Hf O Hf Hf O O Hf Hf O O O O Hf O O O O Hf Hf O Hf Hf O O O O O O O O O Hf Hf Hf Hf O O O O O Hf O O Hf O O O O Hf O O O Hf Hf O O O Hf O O O Ra O O Dy O O Dy Ra O", "tags": "100010111010110001101101111100110011101101010001000101011110010100001000112212121111212222222122211212122112112211121222122111111112122211221221111111111", "positions_angstrom": [[0.639, 3.983, 10.143], [0.514, 7.755, 7.963], [7.578, 5.099, 6.001], [5.448, 2.96, 7.355], [7.42, 1.346, 10.43], [6.96, 9.418, 5.784], [1.23, 5.914, 11.851], [9.517, 3.144, 12.694], [2.67, 0.539, 9.407], [1.35, 4.02, 5.417], [2.334, 1.999, 15.168], [0.034, 3.964, 6.401], [1.356, 1.45, 9.66], [3.286, 10.068, 13.429], [3.249, 5.728, 5.647], [6.077, 6.374, 8.255], [7.47, 6.648, 5.427], [9.954, 6.18, 9.813], [1.052, 2.546, 10.815], [3.808, 7.034, 6.411], [5.043, 4.993, 10.664], [5.726, 4.337, 11.996], [5.039, 7.69, 5.582], [7.612, 1.162, 12.043], [3.812, 5.871, 11.266], [8.096, 9.343, 9.861], [8.03, 2.498, 12.846], [5.338, 3.93, 13.522], [6.71, 7.757, 7.688], [0.316, 5.029, 7.593], [7.928, 0.355, 9.215], [2.5, 9.736, 12.049], [4.504, 6.445, 7.785], [2.979, 3.756, 7.488], [0.957, 10.001, 12.329], [3.208, 0.017, 10.833], [9.4, 4.649, 12.05], [4.164, 3.02, 8.312], [10.484, 5.208, 11.001], [10.178, 2.143, 11.595], [4.05, 3.232, 5.164], [2.015, 6.39, 9.408], [5.555, 2.891, 5.749], [8.265, 8.938, 11.433], [9.461, 0.794, 8.595], [3.743, 1.508, 8.721], [9.966, 0.881, 7.065], [4.484, 2.548, 13.636], [0.534, 10.145, 6.753], [2.902, 4.169, 5.897], [2.411, 9.718, 8.492], [6.039, 6.002, 9.84], [6.595, 4.036, 5.237], [2.646, 8.11, 11.624], [0.008, 2.388, 6.789], [8.72, 10.444, 12.104], [6.801, 8.612, 12.137], [0.03, 0.175, 15.184], [9.414, 8.056, 12.088], [0.559, 6.25, 8.603], [9.084, 4.483, 5.835], [6.638, 9.509, 13.521], [1.488, 8.949, 7.407], [4.521, 3.849, 9.659], [8.576, 0.774, 6.255], [6.12, 1.372, 5.574], [6.996, 5.216, 7.536], [7.029, 0.372, 6.51], [2.421, 6.634, 10.961], [2.605, 8.134, 6.521], [6.599, 0.377, 8.134], [6.583, 7.89, 6.064], [3.971, 0.932, 14.824], [2.766, 9.076, 19.207], [6.532, 5.505, 22.828], [1.613, 0.257, 21.022], [4.29, 3.404, 18.798], [2.724, 9.004, 21.304], [10.426, 3.192, 14.013], [9.389, 3.756, 20.823], [2.213, 2.818, 11.863], [5.198, 4.819, 16.158], [5.455, 1.647, 18.719], [1.817, 5.217, 17.289], [4.089, 2.007, 22.792], [10.098, 9.343, 13.622], [0.137, 0.254, 22.409], [4.143, 0.258, 20.828], [9.338, 2.007, 22.783], [2.726, 2.007, 21.313], [7.974, 5.504, 21.3], [9.336, 5.51, 22.779], [6.533, 9.0, 22.828], [2.962, 1.958, 19.151], [1.28, 2.005, 22.836], [5.388, 0.251, 22.413], [4.14, 3.754, 20.829], [8.07, 9.327, 14.321], [5.14, 9.034, 18.295], [6.859, 3.752, 21.021], [3.859, 7.439, 18.533], [5.387, 7.252, 22.406], [6.035, 3.942, 17.743], [5.387, 3.753, 22.414], [7.975, 2.004, 21.306], [8.412, 2.046, 19.171], [0.766, 8.311, 14.894], [1.61, 3.755, 21.022], [8.208, 5.589, 19.058], [7.976, 0.342, 17.205], [9.387, 7.254, 20.817], [6.86, 0.253, 21.018], [5.042, 6.628, 16.883], [2.38, 7.286, 17.201], [9.434, 3.896, 18.59], [0.135, 3.755, 22.411], [3.949, 0.143, 18.523], [2.724, 5.507, 21.306], [1.279, 5.507, 22.83], [9.391, 0.259, 20.821], [3.549, 4.004, 16.982], [4.138, 7.252, 20.822], [6.532, 2.001, 22.832], [6.912, 2.034, 17.308], [0.698, 3.492, 17.756], [10.136, 8.667, 17.655], [9.274, 0.138, 18.667], [0.411, 0.642, 17.723], [1.602, 5.156, 15.398], [3.215, 5.444, 19.098], [6.438, 4.126, 14.703], [0.135, 7.254, 22.403], [8.224, 8.913, 19.238], [1.606, 7.255, 21.011], [4.09, 9.003, 22.778], [7.974, 9.004, 21.298], [9.427, 7.206, 18.848], [5.474, 9.19, 14.585], [6.858, 7.254, 21.011], [1.281, 9.002, 22.828], [1.076, 9.539, 16.507], [9.339, 9.005, 22.774], [4.088, 5.507, 22.784], [0.204, 5.792, 18.459], [7.033, 8.508, 16.582], [6.38, 0.539, 12.92], [8.65, 3.184, 16.901], [0.172, 2.219, 15.98], [4.199, 4.985, 14.188], [3.054, 10.283, 16.626], [2.264, 3.69, 13.807], [3.239, 7.469, 14.465], [5.505, 1.394, 16.052]]}, "structure_after_r2SCAN": {"cell_angstrom": [10.5, 10.5, 28.0], "elements": "O O Si O O O O Si Si O O Si O O O Si O O Si Si Si O O Si O O O Si O O Si Si O O O O O Si Si O O O Si Si O O Si O O Si O O O O O O O O O Si O Si Si O O O O Si Si O O Si Hf O O O Hf Hf O O O Hf O Hf O Hf Hf O O Hf Hf O O O O Hf O O O O Hf Hf O Hf Hf O O O O O O O O O Hf Hf Hf Hf O O O O O Hf O O Hf O O O O Hf O O O Hf Hf O O O Hf O O O Ra O O Dy O O Dy Ra O", "tags": "100010111010110001101101111100110011101101010001000101011110010100001000112212121111212222222122211212122112112211121222122111111112122211221221111111111", "positions_angstrom": [[0.573, 3.916, 10.071], [0.514, 7.755, 7.963], [7.578, 5.099, 6.001], [5.448, 2.96, 7.355], [7.414, 1.23, 10.439], [6.96, 9.418, 5.784], [1.239, 5.796, 11.802], [9.531, 3.009, 12.642], [2.684, 0.525, 9.396], [1.35, 4.02, 5.417], [2.393, 1.732, 15.013], [0.034, 3.964, 6.401], [1.335, 1.388, 9.575], [3.373, 9.835, 13.332], [3.249, 5.728, 5.647], [6.077, 6.374, 8.255], [7.47, 6.648, 5.427], [9.954, 6.141, 9.805], [1.012, 2.482, 10.714], [3.808, 7.034, 6.411], [5.077, 4.957, 10.654], [5.79, 4.248, 11.939], [5.039, 7.69, 5.582], [7.662, 0.99, 12.03], [3.822, 5.784, 11.284], [8.17, 9.278, 9.735], [8.061, 2.332, 12.835], [5.401, 3.701, 13.42], [6.71, 7.757, 7.688], [0.316, 5.029, 7.593], [7.943, 0.314, 9.185], [2.532, 9.614, 11.97], [4.504, 6.445, 7.785], [2.979, 3.756, 7.488], [1.003, 9.931, 12.267], [3.232, -0.027, 10.804], [9.409, 4.538, 12.046], [4.164, 3.02, 8.312], [10.461, 5.13, 10.973], [10.153, 2.049, 11.492], [4.05, 3.232, 5.164], [2.029, 6.321, 9.369], [5.555, 2.891, 5.749], [8.367, 8.818, 11.283], [9.461, 0.794, 8.595], [3.743, 1.508, 8.721], [9.966, 0.881, 7.065], [4.557, 2.309, 13.478], [0.534, 10.145, 6.753], [2.902, 4.169, 5.897], [2.411, 9.718, 8.492], [6.045, 5.998, 9.84], [6.595, 4.036, 5.237], [2.639, 8.01, 11.529], [0.008, 2.388, 6.789], [8.794, 10.298, 12.022], [6.911, 8.449, 11.964], [0.088, -0.137, 15.096], [9.526, 7.915, 11.892], [0.559, 6.25, 8.603], [9.084, 4.483, 5.835], [6.753, 9.242, 13.408], [1.488, 8.949, 7.407], [4.537, 3.84, 9.644], [8.576, 0.774, 6.255], [6.12, 1.372, 5.574], [6.996, 5.216, 7.536], [7.029, 0.372, 6.51], [2.427, 6.523, 10.924], [2.605, 8.134, 6.521], [6.599, 0.377, 8.134], [6.583, 7.89, 6.064], [4.041, 0.683, 14.687], [2.817, 8.73, 19.056], [6.608, 5.132, 22.67], [1.689, -0.116, 20.864], [4.354, 3.032, 18.647], [2.8, 8.631, 21.146], [10.476, 2.975, 13.933], [9.466, 3.382, 20.666], [2.202, 2.741, 11.726], [5.255, 4.48, 16.058], [5.52, 1.271, 18.555], [1.871, 4.884, 17.164], [4.165, 1.634, 22.635], [10.187, 9.092, 13.508], [0.213, -0.12, 22.252], [4.219, -0.116, 20.67], [9.414, 1.633, 22.626], [2.803, 1.633, 21.155], [8.05, 5.131, 21.143], [9.412, 5.136, 22.622], [6.609, 8.627, 22.671], [3.03, 1.593, 19.01], [1.356, 1.632, 22.678], [5.464, -0.122, 22.255], [4.216, 3.381, 20.671], [8.182, 9.011, 14.191], [5.193, 8.679, 18.145], [6.935, 3.379, 20.864], [3.923, 7.086, 18.378], [5.463, 6.878, 22.249], [6.099, 3.589, 17.631], [5.464, 3.38, 22.256], [8.051, 1.63, 21.148], [8.481, 1.681, 19.018], [0.88, 8.033, 14.718], [1.686, 3.382, 20.865], [8.258, 5.221, 18.914], [8.034, -0.016, 17.047], [9.463, 6.88, 20.659], [6.936, -0.12, 20.861], [5.091, 6.276, 16.774], [2.425, 6.964, 17.082], [9.505, 3.536, 18.443], [0.211, 3.381, 22.254], [4.019, -0.227, 18.364], [2.8, 5.133, 21.149], [1.355, 5.134, 22.672], [9.467, -0.115, 20.664], [3.6, 3.655, 16.85], [4.214, 6.879, 20.665], [6.608, 1.628, 22.675], [6.994, 1.682, 17.158], [0.774, 3.139, 17.636], [10.183, 8.308, 17.497], [9.332, -0.243, 18.489], [0.488, 0.279, 17.594], [1.617, 4.852, 15.296], [3.271, 5.08, 18.967], [6.515, 3.881, 14.595], [0.211, 6.881, 22.246], [8.276, 8.544, 19.088], [1.682, 6.882, 20.854], [4.166, 8.629, 22.621], [8.05, 8.63, 21.141], [9.461, 6.842, 18.69], [5.587, 8.844, 14.428], [6.934, 6.881, 20.853], [1.357, 8.628, 22.671], [1.155, 9.181, 16.379], [9.415, 8.632, 22.616], [4.164, 5.134, 22.626], [0.236, 5.433, 18.302], [7.12, 8.078, 16.426], [6.48, 0.31, 12.928], [8.731, 2.844, 16.755], [0.265, 1.896, 15.842], [4.25, 4.702, 14.128], [3.139, 9.983, 16.46], [2.325, 3.457, 13.712], [3.388, 7.215, 14.311], [5.583, 1.165, 15.878]]}, "notes_on_the_results": {"known_limit": "Where our DFT code holds a lanthanide's 4f shell in the core, it uses pslibrary's PAW files with an added f projector. That projector was set by agreement with VASP, so a repeat in VASP isn't wholly independent. "}, "run_times": ["melt and quench of 2 cells with the learned potential PET-MAD, 64 runs (153 atoms): 2,595 to 5,361 s each on 4 vCPUs (AMD EPYC, Intel Xeon).", "r²SCAN relaxation in our DFT code, 128 runs (153 atoms): 208 to 2,687 s each on 16 vCPUs (AMD EPYC, Intel Xeon).", "HSE06 single point in our DFT code, 4 runs (153 atoms): 413 to 945 s each on 16 vCPUs (AMD EPYC, Intel Xeon)."]}